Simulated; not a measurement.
{"formula": "SnSi7N10", "space_group": "Pc", "property": "orbital make-up of the electronic states", "method": {"name": "r²SCAN, with Löwdin's projections of the states", "program": "our DFT code", "known_error": "In our tests on 61 crystals, our DFT code and VASP agreed within 0.05 eV on a centre and 1 point on a share nine times in ten, but another choice of orbitals often changes a share by 10 to 60% of itself, and typically moves a centre by 0.1 eV, or by 0.3 for an early metal's d and 0.7 for a metal's p."}, "notes": ["Our DFT code projects the states on free atoms' orbitals, made orthogonal by Löwdin's method, and our own script averages over energy, so counts and shares are approximate.", "A shell's centre is the mean energy of the middle 80% of its filled states, over all its element's atoms, and its marks are the means around their 10% and 90% points. Its count includes its share of the bonds, so a formally empty shell has one too.", "What a shell has below the lowest energy that is counted, as in the 2s bands of N, O and F, is left out, so its count can be short.", "Energies are from the valence-band top, and states are counted down to −12 eV, or −17 for Sn 5s. A shell may have gaps between its marks, so its centre is a mean and needn't be a level. Weight in a distant band can pull a mark far out, and the centre too.", "The shares of the highest filled and the lowest empty state are means over any states that are degenerate with them. Those within 0.3 eV can differ, since a flatter band nearby can outweigh that state.", "The rest of the states lies in shells that aren't named, such as most elements' outer s, or in no orbital, as between the atoms.", "These states are calculated without spin–orbit coupling, which would split Sn 5p.", "The remaining notes are on the crystal's structure and ground state.", "The gap in r²SCAN is typically 20 to 30% too narrow, by our tests."], "values": {"filled_shells": {"Sn 5s": {"electrons_per_atom": 1.8, "centre_eV": -4.45, "lower_mark_eV": -7.2, "upper_mark_eV": -0.6}, "Sn 5p": {"electrons_per_atom": 1.1, "centre_eV": -2.44, "lower_mark_eV": -5.0, "upper_mark_eV": -0.7}, "Si 3p": {"electrons_per_atom": 1.1, "centre_eV": -5.4, "lower_mark_eV": -8.1, "upper_mark_eV": -2.6}, "N 2p": {"electrons_per_atom": 4.6, "centre_eV": -3.97, "lower_mark_eV": -8.0, "upper_mark_eV": -1.0}}, "shares_within_0.3_eV_of_the_valence_band_top_percent": {"N 2p": 77, "Sn 5s": 11, "Sn 5p": 6, "Si 3p": 3, "the rest": 4}, "shares_within_0.3_eV_of_the_conduction_band_bottom_percent": {"Sn 5p": 63, "Si 3p": 14, "N 2p": 10, "Sn 5s": 2, "the rest": 11}, "shares_of_the_highest_filled_state_percent": {"N 2p": 76, "Sn 5s": 12, "Sn 5p": 7, "Si 3p": 2, "the rest": 3}, "shares_of_the_lowest_empty_state_percent": {"Sn 5p": 63, "Si 3p": 16, "N 2p": 8, "Sn 5s": 2, "the rest": 11}}, "structure": {"cell": {"a": 6.811, "b": 6.769, "c": 9.685, "beta": 106.22}, "sites": [["Sn", "2a", 0.0113, 0.0036, 0.0022], ["Si", "2a", 0.1215, 0.4032, 0.4073], ["Si", "2a", 0.3088, 0.3832, 0.7157], ["Si", "2a", 0.3675, 0.0257, 0.3493], ["Si", "2a", 0.4977, 0.3689, 0.0199], ["Si", "2a", 0.5491, 0.0243, 0.6572], ["Si", "2a", 0.6755, 0.3639, 0.3241], ["Si", "2a", 0.8575, 0.379, 0.6417], ["N", "2a", 0.0904, 0.4272, 0.7678], ["N", "2a", 0.1733, 0.1666, 0.368], ["N", "2a", 0.3012, 0.4983, 0.557], ["N", "2a", 0.3228, 0.1292, 0.6952], ["N", "2a", 0.4509, 0.1183, 0.0025], ["N", "2a", 0.5113, 0.4605, 0.8565], ["N", "2a", 0.5691, 0.1354, 0.3022], ["N", "2a", 0.7143, 0.4146, 0.158], ["N", "2a", 0.7466, 0.1638, 0.6553], ["N", "2a", 0.9, 0.3717, 0.4656]], "relaxed_in": "r²SCAN", "starting_structure": "a calculated one from the Alexandria database"}, "ground_state": {"method": "r²SCAN", "program": "our DFT code", "energy_above_hull_meV_per_atom": 101, "magnetic_order": "none"}, "run_times": {"this_property": ["Our DFT code, r²SCAN single point with density of states (36 atoms, 48 k-points, 432-point k-mesh for the density of states): 2.0 min on 16 vCPUs (AMD EPYC)."]}}